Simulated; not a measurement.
{"formula": "Sc2VO5", "space_group": "C2", "property": "orbital make-up of the electronic states", "method": {"name": "r²SCAN+U (U = 1 eV on V), with Löwdin's projections of the states", "program": "our DFT code", "known_error": "In our tests on eleven compounds of Cr to Ni, VASP's U, which acts on other orbitals than our DFT code's, gave the d states 1 to 9 points more of the valence edge, in one made the lowest empty state another band's, and moved the d states' centre up by up to 0.4 eV and the anion's p down by up to 0.6 in the five where those were compared, while another choice of orbitals often changes a share by 10 to 60% of itself."}, "notes": ["Our DFT code projects the states on free atoms' orbitals, made orthogonal by Löwdin's method, and our own script averages over energy, so counts and shares are approximate.", "A shell's centre is the mean energy of the middle 80% of its filled states, over all its element's atoms, and its marks are the means around their 10% and 90% points. Its count includes its share of the bonds, so a formally empty shell has one too.", "What a shell has below the lowest energy that is counted, as in the 2s bands of N, O and F, is left out, so its count can be short.", "Energies are from the valence-band top, and states are counted down to −12 eV. A shell may have gaps between its marks, so its centre is a mean and needn't be a level. Weight in a distant band can pull a mark far out, and the centre too.", "The U lowers the filled states of the shell that it acts on and raises the empty ones, so these figures depend on its size.", "The shares of the highest filled and the lowest empty state are means over any states that are degenerate with them. Those within 0.3 eV can differ, since a flatter band nearby can outweigh that state.", "The rest of the states lies in shells that aren't named, such as most elements' outer s, or in no orbital, as between the atoms. Most metals' empty p shells aren't projected on, so their neighbours' counts and shares take in part of that weight.", "The d shell of Sc is wide enough to take in part of the neighbours' states, so its weight in the filled states can be too high.", "The remaining notes are on the crystal's structure and ground state.", "In our tests on oxides, the gap in r²SCAN with a U missed measured ones by 0.5 eV on average, and was about as often too wide as too narrow.", "r²SCAN+U can choose the wrong magnetic order, or give one to a crystal that really has none.", "With a U, an order of the d orbitals can distort a crystal far more than it really does."], "caution": "The crystal's structure or ground state is in some doubt; see the notes after the results.", "values": {"filled_shells": {"Sc 3d": {"electrons_per_atom": 1.2, "centre_eV": -4.39, "lower_mark_eV": -5.9, "upper_mark_eV": -2.8}, "V 3d": {"electrons_per_atom": 2.9, "centre_eV": -4.11, "lower_mark_eV": -6.3, "upper_mark_eV": -0.4}, "O 2p": {"electrons_per_atom": 4.9, "centre_eV": -4.12, "lower_mark_eV": -6.0, "upper_mark_eV": -2.5}}, "shares_within_0.3_eV_of_the_valence_band_top_percent": {"V 3d": 79, "O 2p": 17, "Sc 3d": 2, "the rest": 2}, "shares_within_0.3_eV_of_the_conduction_band_bottom_percent": {"V 3d": 78, "O 2p": 16, "Sc 3d": 4, "the rest": 2}, "shares_of_the_highest_filled_state_percent": {"V 3d": 78, "O 2p": 18, "Sc 3d": 2, "the rest": 1}, "shares_of_the_lowest_empty_state_percent": {"V 3d": 79, "O 2p": 15, "Sc 3d": 4, "the rest": 2}}, "structure": {"cell": {"a": 10.968, "b": 14.589, "c": 11.028, "beta": 90.36}, "sites": [["Sc", "4c", 0.0213, 0, 0.3473], ["Sc", "4c", 0.0244, 0.4995, 0.8447], ["Sc", "4c", 0.0767, 0.334, 0.3758], ["Sc", "4c", 0.0771, 0.8344, 0.8736], ["Sc", "4c", 0.1241, 0.814, 0.5765], ["Sc", "4c", 0.1268, 0.3182, 0.0796], ["Sc", "4c", 0.1546, 0.6525, 0.0223], ["Sc", "4c", 0.1577, 0.1501, 0.527], ["Sc", "4c", 0.2412, 0.0047, 0.7832], ["Sc", "4c", 0.2482, 0.6344, 0.7485], ["V", "4c", 0.0524, 0.1598, 0.8457], ["V", "4c", 0.0547, 0.6568, 0.3444], ["V", "4c", 0.1508, 0.9909, 0.0599], ["V", "4c", 0.1556, 0.4897, 0.5517], ["V", "4c", 0.2487, 0.8252, 0.249], ["O", "2a", 0, 0.214, 0], ["O", "2a", 0, 0.402, 0], ["O", "2a", 0, 0.5755, 0], ["O", "2a", 0, 0.7486, 0], ["O", "2a", 0, 0.9338, 0], ["O", "2b", 0, 0.0769, 0.5], ["O", "2b", 0, 0.2488, 0.5], ["O", "2b", 0, 0.4369, 0.5], ["O", "2b", 0, 0.7138, 0.5], ["O", "2b", 0, 0.9015, 0.5], ["O", "4c", 0.0268, 0.25, 0.2265], ["O", "4c", 0.0323, 0.7448, 0.7247], ["O", "4c", 0.0768, 0.0752, 0.1802], ["O", "4c", 0.0779, 0.5705, 0.6734], ["O", "4c", 0.1117, 0.416, 0.2283], ["O", "4c", 0.114, 0.9129, 0.719], ["O", "4c", 0.1164, 0.6012, 0.1967], ["O", "4c", 0.1197, 0.099, 0.6993], ["O", "4c", 0.128, 0.8937, 0.2068], ["O", "4c", 0.1334, 0.3956, 0.7065], ["O", "4c", 0.1639, 0.581, 0.4315], ["O", "4c", 0.1692, 0.0859, 0.9264], ["O", "4c", 0.1964, 0.0465, 0.3886], ["O", "4c", 0.1957, 0.5475, 0.886], ["O", "4c", 0.2074, 0.7525, 0.3661], ["O", "4c", 0.2095, 0.2604, 0.8738], ["O", "4c", 0.223, 0.2335, 0.3849], ["O", "4c", 0.2236, 0.7338, 0.8825], ["O", "4c", 0.2259, 0.4007, 0.4735], ["O", "4c", 0.227, 0.911, 0.9407]], "relaxed_in": "r²SCAN+U (U = 1 eV on V)", "starting_structure": "a measured one from the Crystallography Open Database"}, "ground_state": {"method": "r²SCAN+U", "program": "our DFT code", "energy_above_hull_meV_per_atom": 0, "magnetic_order": "antiferromagnetic"}, "notes_on_the_results": {"notes": ["The remaining notes are on the crystal's structure and ground state.", "The crystal's relaxation began in space group I-4 with 40 atoms in the primitive cell, and didn't keep that symmetry.", "Against the structure on which the magnetic orders were first compared, the lowest one's relaxation shifts atoms by up to 0.41 Å.", "The electrons with a U may settle in several states, and this is the lowest that a search found in this cell."]}, "run_times": {"this_property": ["Our DFT code, r²SCAN+U single point with density of states (80 atoms, 48 k-points, 245-point k-mesh for the density of states, spin-polarised): 46 min on 32 vCPUs (AMD EPYC)."]}}